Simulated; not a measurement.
{"formula": "FeZrTaO6", "space_group": "P4_2nm", "property": "Bader charges", "method": {"name": "r²SCAN+U (U = 2.5 eV on Fe), with Bader's analysis of the density", "program": "our DFT code", "known_error": "In our tests on over 100 crystals, our DFT code's and VASP's mean charges of an element differed by 0.01 e in the median, and by about 0.3 e at most, in perchlorates, where our DFT code's match a calculation with all the electrons."}, "notes": ["A Bader charge is not an oxidation state: in a salt it's usually smaller, and in an alloy it also counts how the atoms share the space.", "Our own script averages the atoms' charges, and gives any maximum of the density on a bond between two like atoms of a non-metal or metalloid to those atoms.", "The values leave out spin–orbit coupling.", "The remaining notes are on the crystal's structure and ground state.", "In our tests on oxides, the gap in r²SCAN with a U missed measured ones by 0.5 eV on average, and was about as often too wide as too narrow.", "r²SCAN+U can choose the wrong magnetic order, or give one to a crystal that really has none."], "values": {"mean_charges_e": {"Fe": 1.99, "Zr": 2.71, "Ta": 3.05, "O": -1.29}, "mean_basin_volumes_Å3": {"Fe": 7.7, "Zr": 10.0, "Ta": 9.0, "O": 13.1}}, "structure": {"cell": {"a": 4.749, "c": 9.354}, "sites": [["Fe", "2a", 0, 0, 0], ["Zr", "2a", 0, 0, 0.3316], ["Ta", "2a", 0, 0, 0.666], ["O", "4c", 0.1894, 0.1894, 0.8307], ["O", "4c", 0.1964, 0.1964, 0.5092], ["O", "4c", 0.2026, 0.2026, 0.1631]], "relaxed_in": "r²SCAN+U (U = 2.5 eV on Fe)", "starting_structure": "a calculated one from the Alexandria database"}, "ground_state": {"method": "r²SCAN+U", "program": "our DFT code", "energy_above_hull_meV_per_atom": 41, "magnetic_order": "antiferromagnetic"}, "run_times": {"this_property": ["Our DFT code, r²SCAN+U single point with Bader charges (36 atoms, 96 k-points, spin-polarised): 65 s on 16 vCPUs (AMD EPYC)."]}}